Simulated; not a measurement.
{"material": "amorphous MgSnO₃ on Ge", "family": "amorphous insulators on silicon, germanium and other cubic channels", "design": {"channel": "Ge", "host": "Sn", "guest": "Mg", "share": 0.5, "nitrogen": 0}, "what": "one cell of amorphous MgSnO₃", "formula": "Mg24Sn24O72", "method": "Quenched from the melt with the learned potential PET-MAD, which also gave the vibrations, and relaxed with its cell in r²SCAN (our DFT code). The gap with vibrations is from one snapshot, so its difference from the gap at rest is noisy. A gap is at Γ. It passes over one filled level for every 20 anions, and up to as many empty ones that are spread over fewer than ten atoms. The optical permittivity is from r²SCAN in VASP.", "check_against_measurements": {"summary": "This method failed its check, against internal photoemission from one group on 12 channels and photoemission from seven groups on silicon. Between channels, a change in the insulator's conduction edge over the channel's valence edge was 0.68 eV off (root mean square), where 0.5 was allowed and predicting no change gives 0.70. A change of insulator was 0.69 eV off for electrons, against 0.64, and 0.87 for holes, against 0.92. Without silica, both were about twice as far off as predicting no change. Against internal photoemission, the conduction edges of insulators other than silica lay 0.5 eV too low on silicon, on average, and 0.5 eV too high on germanium. Barriers for holes were 0.7 eV too high on average, and Al₂O₃'s and HfO₂'s on silicon 0.9 to 2.3 eV too high. Nine of the alloy channels weren't compared, SiGe among them. The channel's gap, which the barrier for electrons subtracts, is unchecked, as are the density, the permittivity and the bonds.", "properties": {}}, "caveats": ["By our own rule, a cell is partly crystallised if its cations' strongest Bragg peak is over half a perfect crystal's. Glassy ones have 0.15 to 0.4 of it, and some lie between.", "The hybrid's gaps of these glasses can miss those of real films by about 2 eV either way. Silica's is 9.9 eV against a measured 8.9 (Afanas'ev and Stesmans, 2000)."], "quench_ps": 14.7, "partly_crystallised": false, "density_g_cm3": 5.198, "optical_permittivity_zz": 3.628, "gap_ev": {"r2scan": 2.223, "hse06": 3.241, "dielectric_dependent_pbe0": 4.219, "dielectric_dependent_pbe0_with_vibrations": 4.043}, "cations": {"Mg": {"anions_around": 4.958, "median_bond_angstrom": 2.042}, "Sn": {"anions_around": 5.583, "median_bond_angstrom": 2.057}}, "largest_force_left_ev_angstrom": 0.031, "structure_from_learned_potential": {"lattice_angstrom": [[11.381, 0.0, 0.0], [0.0, 11.381, 0.0], [0.0, 0.0, 11.381]], "sites_fractional": [["O", 0.2429, 0.3095, 0.7995], ["Mg", 0.6451, 0.8587, 0.1687], ["Sn", 0.9549, 0.8187, 0.1141], ["Mg", 0.4053, 0.7059, 0.675], ["Sn", 0.5261, 0.5049, 0.5229], ["O", 0.3417, 0.6782, 0.2689], ["O", 0.9577, 0.3407, 0.9377], ["O", 0.9476, 0.9721, 0.2051], ["O", 0.0855, 0.13, 0.8468], ["Sn", 0.1784, 0.6391, 0.1885], ["O", 0.8592, 0.5404, 0.9939], ["Sn", 0.8189, 0.3768, 0.0533], ["O", 0.294, 0.2362, 0.0211], ["O", 0.6587, 0.0131, 0.2622], ["Sn", 0.197, 0.1587, 0.7042], ["Mg", 0.0528, 0.9548, 0.8445], ["O", 0.5885, 0.5998, 0.003], ["Mg", 0.9309, 0.1625, 0.7571], ["O", 0.6683, 0.8596, 0.6463], ["Sn", 0.26, 0.4785, 0.7438], ["O", 0.4538, 0.029, 0.0933], ["O", 0.1299, 0.5453, 0.3348], ["O", 0.4556, 0.4751, 0.1861], ["O", 0.4145, 0.4272, 0.9268], ["O", 0.9029, 0.158, 0.3308], ["O", 0.4349, 0.3743, 0.4307], ["Sn", 0.6188, 0.1185, 0.1148], ["O", 0.6308, 0.0315, 0.789], ["Sn", 0.4003, 0.2497, 0.8814], ["O", 0.1104, 0.297, 0.4126], ["O", 0.6703, 0.97, 0.0256], ["O", 0.7916, 0.7645, 0.1397], ["Sn", 0.5691, 0.4839, 0.8568], ["O", 0.0702, 0.7793, 0.2565], ["O", 0.0929, 0.9959, 0.4442], ["O", 0.3612, 0.8688, 0.6314], ["O", 0.2796, 0.8647, 0.3901], ["O", 0.7124, 0.4167, 0.1915], ["Mg", 0.7157, 0.692, 0.4009], ["Sn", 0.9377, 0.1435, 0.1672], ["O", 0.9357, 0.3902, 0.2118], ["O", 0.8607, 0.7277, 0.6312], ["Sn", 0.6988, 0.6952, 0.7066], ["Mg", 0.5379, 0.7543, 0.9205], ["Mg", 0.292, 0.2574, 0.4186], ["Sn", 0.7786, 0.9525, 0.8801], ["Mg", 0.7513, 0.6653, 0.0064], ["Mg", 0.3022, 0.926, 0.7898], ["Sn", 0.8167, 0.4431, 0.3386], ["O", 0.428, 0.8721, 0.8837], ["O", 0.6282, 0.3752, 0.5797], ["O", 0.4211, 0.4699, 0.6703], ["O", 0.5306, 0.2939, 0.7682], ["Mg", 0.2181, 0.5979, 0.4743], ["O", 0.5032, 0.2404, 0.1736], ["O", 0.0811, 0.2242, 0.126], ["Sn", 0.1982, 0.8924, 0.5427], ["Mg", 0.3357, 0.3927, 0.0969], ["O", 0.2776, 0.2913, 0.2439], ["O", 0.6435, 0.2299, 0.3656], ["O", 0.2742, 0.6553, 0.7687], ["O", 0.3107, 0.2103, 0.5826], ["Mg", 0.3378, 0.8788, 0.0445], ["Mg", 0.1203, 0.2608, 0.9569], ["O", 0.1606, 0.9777, 0.6914], ["Mg", 0.9758, 0.7281, 0.3969], ["Mg", 0.7846, 0.4171, 0.6469], ["O", 0.8601, 0.3625, 0.4871], ["O", 0.1504, 0.5005, 0.888], ["O", 0.3534, 0.0956, 0.8063], ["O", 0.6278, 0.6479, 0.5487], ["Sn", 0.4321, 0.7806, 0.3931], ["O", 0.0166, 0.6738, 0.8186], ["Sn", 0.5538, 0.3655, 0.2879], ["O", 0.1593, 0.4963, 0.6003], ["Mg", 0.5119, 0.0102, 0.9182], ["Mg", 0.0325, 0.3761, 0.5598], ["O", 0.8228, 0.1248, 0.8936], ["Sn", 0.8281, 0.9027, 0.5873], ["Sn", 0.4774, 0.641, 0.1521], ["O", 0.8619, 0.6045, 0.3729], ["O", 0.7176, 0.779, 0.8745], ["Mg", 0.8267, 0.0011, 0.3476], ["O", 0.8223, 0.0615, 0.5143], ["Mg", 0.4769, 0.2739, 0.6018], ["Mg", 0.0069, 0.1471, 0.4662], ["O", 0.0573, 0.6837, 0.0562], ["Mg", 0.0121, 0.6421, 0.6499], ["O", 0.5285, 0.9136, 0.4535], ["Mg", 0.7278, 0.2204, 0.5274], ["O", 0.3914, 0.6451, 0.5047], ["O", 0.5027, 0.7983, 0.0886], ["O", 0.2312, 0.9894, 0.153], ["O", 0.5543, 0.1757, 0.9553], ["Sn", 0.9716, 0.5037, 0.8632], ["O", 0.6367, 0.4993, 0.3748], ["O", 0.7208, 0.5294, 0.7685], ["Sn", 0.6799, 0.207, 0.8249], ["O", 0.8341, 0.8391, 0.4171], ["O", 0.9, 0.965, 0.7388], ["O", 0.9331, 0.9061, 0.9642], ["O", 0.7894, 0.2489, 0.6949], ["Sn", 0.1705, 0.6903, 0.9107], ["O", 0.2919, 0.6885, 0.05], ["O", 0.5641, 0.1247, 0.5607], ["Mg", 0.1487, 0.9352, 0.2901], ["O", 0.106, 0.7355, 0.528], ["O", 0.9452, 0.4756, 0.6912], ["Mg", 0.5365, 0.9694, 0.6364], ["O", 0.5322, 0.6557, 0.7783], ["O", 0.5748, 0.7285, 0.2939], ["O", 0.1835, 0.4715, 0.1236], ["Sn", 0.1122, 0.3702, 0.252], ["O", 0.783, 0.2024, 0.1079], ["Sn", 0.3315, 0.1328, 0.1707], ["Sn", 0.5446, 0.0798, 0.392], ["O", 0.188, 0.865, 0.9089], ["O", 0.0431, 0.2125, 0.6269], ["O", 0.6908, 0.3615, 0.9282], ["O", 0.3808, 0.1124, 0.345]]}, "structure_after_r2scan": {"lattice_angstrom": [[10.961, -0.047, -0.232], [-0.047, 11.414, -0.022], [-0.232, -0.022, 11.711]], "sites_fractional": [["O", 0.2504, 0.3083, 0.7779], ["Mg", 0.6478, 0.8595, 0.1668], ["Sn", 0.9624, 0.8338, 0.117], ["Mg", 0.4079, 0.6959, 0.6692], ["Sn", 0.5248, 0.5008, 0.5206], ["O", 0.3398, 0.692, 0.2527], ["O", 0.9532, 0.338, 0.9492], ["O", 0.9468, 0.9781, 0.2147], ["O", 0.0892, 0.127, 0.8428], ["Sn", 0.1717, 0.6382, 0.1945], ["O", 0.87, 0.5403, 0.0044], ["Sn", 0.8138, 0.3816, 0.061], ["O", 0.2855, 0.2588, 0.0164], ["O", 0.6562, 0.0142, 0.2581], ["Sn", 0.1999, 0.1507, 0.7033], ["Mg", 0.0563, 0.9536, 0.8481], ["O", 0.5935, 0.6039, 0.9999], ["Mg", 0.9294, 0.1536, 0.7505], ["O", 0.6721, 0.858, 0.6462], ["Sn", 0.2676, 0.4803, 0.7492], ["O", 0.4412, 0.04, 0.0787], ["O", 0.1352, 0.5446, 0.3383], ["O", 0.4377, 0.4746, 0.1707], ["O", 0.4075, 0.4412, 0.9012], ["O", 0.8903, 0.1574, 0.3412], ["O", 0.4208, 0.375, 0.4311], ["Sn", 0.6132, 0.1177, 0.1116], ["O", 0.6279, 0.0356, 0.7871], ["Sn", 0.3967, 0.2545, 0.883], ["O", 0.1085, 0.2961, 0.4173], ["O", 0.669, 0.9727, 0.0238], ["O", 0.7974, 0.7695, 0.1364], ["Sn", 0.5736, 0.4956, 0.8511], ["O", 0.0681, 0.7793, 0.2616], ["O", 0.0952, 0.9961, 0.4445], ["O", 0.3689, 0.8653, 0.6336], ["O", 0.2805, 0.8619, 0.3943], ["O", 0.7016, 0.4188, 0.1915], ["Mg", 0.7166, 0.6859, 0.4058], ["Sn", 0.9308, 0.1511, 0.185], ["O", 0.9297, 0.3749, 0.2219], ["O", 0.874, 0.7295, 0.6396], ["Sn", 0.7086, 0.698, 0.71], ["Mg", 0.5454, 0.761, 0.9231], ["Mg", 0.2876, 0.2429, 0.4206], ["Sn", 0.7786, 0.9586, 0.8825], ["Mg", 0.764, 0.6695, 0.0056], ["Mg", 0.3045, 0.9157, 0.786], ["Sn", 0.807, 0.4343, 0.3417], ["O", 0.4318, 0.8747, 0.8868], ["O", 0.6242, 0.3706, 0.5818], ["O", 0.4281, 0.4966, 0.6704], ["O", 0.523, 0.2921, 0.7656], ["Mg", 0.2185, 0.5938, 0.4797], ["O", 0.4971, 0.2356, 0.1723], ["O", 0.0821, 0.2155, 0.1351], ["Sn", 0.2022, 0.8906, 0.5421], ["Mg", 0.3001, 0.4472, 0.0428], ["O", 0.2772, 0.2915, 0.2537], ["O", 0.6337, 0.2373, 0.3664], ["O", 0.2697, 0.6596, 0.7676], ["O", 0.3128, 0.1855, 0.578], ["Mg", 0.3399, 0.8974, 0.0398], ["Mg", 0.1029, 0.2406, 0.9684], ["O", 0.159, 0.9691, 0.6898], ["Mg", 0.9779, 0.7234, 0.3974], ["Mg", 0.7858, 0.4172, 0.6488], ["O", 0.8573, 0.3629, 0.4916], ["O", 0.1614, 0.4923, 0.8943], ["O", 0.351, 0.0937, 0.8137], ["O", 0.642, 0.6364, 0.554], ["Sn", 0.4357, 0.7782, 0.384], ["O", 0.016, 0.6633, 0.828], ["Sn", 0.5287, 0.3664, 0.2833], ["O", 0.1612, 0.4991, 0.605], ["Mg", 0.506, 0.0205, 0.9075], ["Mg", 0.0351, 0.3718, 0.5647], ["O", 0.8277, 0.1297, 0.8933], ["Sn", 0.8365, 0.8994, 0.5909], ["Sn", 0.4756, 0.6402, 0.1424], ["O", 0.8621, 0.5957, 0.3718], ["O", 0.7291, 0.7828, 0.8758], ["Mg", 0.8297, 0.9931, 0.3543], ["O", 0.8303, 0.0563, 0.5184], ["Mg", 0.4793, 0.2605, 0.602], ["Mg", 0.0054, 0.1442, 0.471], ["O", 0.0734, 0.7058, 0.0586], ["Mg", 0.0262, 0.6357, 0.659], ["O", 0.5348, 0.9122, 0.4472], ["Mg", 0.7292, 0.2209, 0.5269], ["O", 0.3957, 0.6461, 0.4947], ["O", 0.4985, 0.8001, 0.0875], ["O", 0.2238, 0.9929, 0.1512], ["O", 0.556, 0.1831, 0.9543], ["Sn", 0.9707, 0.4941, 0.8695], ["O", 0.6245, 0.4958, 0.373], ["O", 0.7335, 0.5327, 0.7721], ["Sn", 0.6807, 0.2125, 0.8252], ["O", 0.8357, 0.833, 0.425], ["O", 0.8999, 0.9661, 0.7445], ["O", 0.9404, 0.9185, 0.9705], ["O", 0.7882, 0.2489, 0.696], ["Sn", 0.1778, 0.6866, 0.9145], ["O", 0.3041, 0.6368, 0.0407], ["O", 0.5699, 0.1197, 0.5529], ["Mg", 0.1548, 0.94, 0.2936], ["O", 0.11, 0.7323, 0.5303], ["O", 0.954, 0.4658, 0.7006], ["Mg", 0.5377, 0.9664, 0.6277], ["O", 0.5405, 0.6655, 0.7809], ["O", 0.5795, 0.7261, 0.29], ["O", 0.1523, 0.4747, 0.1284], ["Sn", 0.1149, 0.3721, 0.2611], ["O", 0.7779, 0.2052, 0.1058], ["Sn", 0.3212, 0.1457, 0.1639], ["Sn", 0.5446, 0.0788, 0.3865], ["O", 0.1958, 0.8611, 0.9121], ["O", 0.042, 0.2074, 0.6263], ["O", 0.6895, 0.3697, 0.9251], ["O", 0.3741, 0.105, 0.3354]]}, "run_times": ["r²SCAN and HSE06 on the channel's crystal in our DFT code (8 atoms): 44 s on 16 vCPUs (Intel Xeon).", "melt, quench and vibrations of the glass with PET-MAD, 6 runs (120 atoms): 2,056 to 3,907 s each on 4 vCPUs (AMD EPYC).", "r²SCAN relaxation of the glass in our DFT code, 6 runs (120 atoms): 142 to 683 s each on 16 vCPUs (AMD EPYC, Intel Xeon).", "levels of the glass in our DFT code, once with HSE06 and twice with dielectric-dependent PBE0, 6 runs (120 atoms): 348 to 706 s each on 16 vCPUs (AMD EPYC, Intel Xeon).", "melt and quench of the insulator on the channel with PET-MAD, 10 runs (249 atoms): 599 to 1,864 s each on 16 vCPUs (AMD EPYC, Intel Xeon).", "r²SCAN relaxation of the stack in our DFT code, 10 runs (249 atoms): 312 to 778 s each on 16 vCPUs (AMD EPYC, Intel Xeon)."]}